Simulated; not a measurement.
{"formula": "Ga2TaSbO8", "space_group": "Cmmm", "property": "infrared spectrum", "method": {"name": "r²SCAN, from the harmonic vibrations at Γ and the Born charges", "program": "dft", "known_error": "In our tests of r²SCAN on 200 measured infrared and Raman lines of 41 crystals, half of the frequencies were within 1.6% and nine in ten within 7%, soft ones worst, but no intensity was compared with a measurement."}, "notes": ["By symmetry, the optical modes are 5Ag + 3B1g + 4B2g + 3B3g, seen in Raman spectra alone; 6B1u + 6B2u + 5B3u, seen in infrared spectra alone; and Au, seen in neither.", "Only a few kinds of bond are examined in naming a mode's motion, so it may also stretch others.", "The lines are at their harmonic, transverse frequencies. Stability away from Γ wasn't calculated. Intensities are areas, averaged over directions and for a mole of the formula as it's written. A relative one has the largest as 100, and is null where symmetry forbids the line. Brackets give the direction of the field that is absorbed. Only the main shares of the kinetic energy are given.", "The values leave out spin–orbit coupling.", "The remaining notes are on the crystal's structure and ground state.", "The gap in r²SCAN is typically 20 to 30% too narrow, by our tests."], "structure": {"cell": {"a": 6.42, "b": 6.611, "c": 6.118}, "sites": [["Ga", "4k", 0, 0, 0.2489], ["Ta", "2b", 0.5, 0, 0], ["Sb", "2c", 0.5, 0, 0.5], ["O", "4g", 0.1947, 0, 0], ["O", "4h", 0.195, 0, 0.5], ["O", "8n", 0, 0.3047, 0.2494]], "relaxed_in": "r²SCAN", "starting_structure": "a calculated one from the Alexandria database"}, "values": {"infrared_active_lines": 17, "strongest_line_cm-1": 381, "its_intensity_km_per_mol": 3641, "total_intensity_km_per_mol": 12098, "highest_polar_longitudinal_frequency_cm-1": 795, "lines": [{"frequency_cm-1": 61, "symmetry": "B2u (∥ b)", "relative_intensity": 4, "raman_active": false, "kinetic_energy": "Ta 50%, Sb 43%"}, {"frequency_cm-1": 143, "symmetry": "B1u (∥ c)", "relative_intensity": 4, "raman_active": false, "kinetic_energy": "Ga 51%, Ta 28%"}, {"frequency_cm-1": 143, "symmetry": "B1g", "relative_intensity": null, "raman_active": true, "kinetic_energy": "O 100%"}, {"frequency_cm-1": 171, "symmetry": "B2g", "relative_intensity": null, "raman_active": true, "kinetic_energy": "Ga 98%"}, {"frequency_cm-1": 175, "symmetry": "B3u (∥ a)", "relative_intensity": 3, "raman_active": false, "kinetic_energy": "Ta 50%, Sb 41%"}, {"frequency_cm-1": 188, "symmetry": "B3g", "relative_intensity": null, "raman_active": true, "kinetic_energy": "Ga 100%"}, {"frequency_cm-1": 231, "symmetry": "B2u (∥ b)", "relative_intensity": 28, "raman_active": false, "kinetic_energy": "Ga 71%, O 20%"}, {"frequency_cm-1": 245, "symmetry": "B3u (∥ a)", "relative_intensity": 47, "raman_active": false, "kinetic_energy": "O 57%, Ga 42%"}, {"frequency_cm-1": 278, "symmetry": "B2u (∥ b)", "relative_intensity": 15, "raman_active": false, "kinetic_energy": "O 67%, Sb 24%"}, {"frequency_cm-1": 294, "symmetry": "B2u (∥ b)", "relative_intensity": 0, "raman_active": false, "kinetic_energy": "O 98%"}, {"frequency_cm-1": 297, "symmetry": "B1u (∥ c)", "relative_intensity": 10, "raman_active": false, "kinetic_energy": "Sb 44%, Ta 37%"}, {"frequency_cm-1": 307, "symmetry": "Ag", "relative_intensity": null, "raman_active": true, "kinetic_energy": "Ga 97%"}, {"frequency_cm-1": 312, "symmetry": "B1g", "relative_intensity": null, "raman_active": true, "kinetic_energy": "O 100%"}, {"frequency_cm-1": 316, "symmetry": "B2g", "relative_intensity": null, "raman_active": true, "kinetic_energy": "O 99%"}, {"frequency_cm-1": 316, "symmetry": "Au", "relative_intensity": null, "raman_active": false, "kinetic_energy": "O 100%"}, {"frequency_cm-1": 334, "symmetry": "B3u (∥ a)", "relative_intensity": 9, "raman_active": false, "kinetic_energy": "Ga 33%, Sb 28%, O 23%"}, {"frequency_cm-1": 381, "symmetry": "B1u (∥ c)", "relative_intensity": 100, "raman_active": false, "kinetic_energy": "O 67%, Ga 18%"}, {"frequency_cm-1": 398, "symmetry": "B2g", "relative_intensity": null, "raman_active": true, "kinetic_energy": "O 100%"}, {"frequency_cm-1": 422, "symmetry": "B1g", "relative_intensity": null, "raman_active": true, "kinetic_energy": "O 100%"}, {"frequency_cm-1": 500, "symmetry": "B3u (∥ a)", "relative_intensity": 32, "raman_active": false, "kinetic_energy": "O 97%", "motion": "stretches Ta–O"}, {"frequency_cm-1": 505, "symmetry": "B3g", "relative_intensity": null, "raman_active": true, "kinetic_energy": "O 100%", "motion": "stretches Sb–O"}, {"frequency_cm-1": 517, "symmetry": "B1u (∥ c)", "relative_intensity": 9, "raman_active": false, "kinetic_energy": "O 95%"}, {"frequency_cm-1": 519, "symmetry": "B2g", "relative_intensity": null, "raman_active": true, "kinetic_energy": "O 98%"}, {"frequency_cm-1": 522, "symmetry": "B2u (∥ b)", "relative_intensity": 0, "raman_active": false, "kinetic_energy": "O 97%", "motion": "stretches Sb–O"}, {"frequency_cm-1": 557, "symmetry": "B1u (∥ c)", "relative_intensity": 1, "raman_active": false, "kinetic_energy": "O 98%"}, {"frequency_cm-1": 564, "symmetry": "B2u (∥ b)", "relative_intensity": 36, "raman_active": false, "kinetic_energy": "O 88%", "motion": "stretches Ta–O"}, {"frequency_cm-1": 569, "symmetry": "B3g", "relative_intensity": null, "raman_active": true, "kinetic_energy": "O 100%", "motion": "stretches Ta–O"}, {"frequency_cm-1": 611, "symmetry": "Ag", "relative_intensity": null, "raman_active": true, "kinetic_energy": "O 99%", "motion": "stretches Sb–O"}, {"frequency_cm-1": 625, "symmetry": "B3u (∥ a)", "relative_intensity": 33, "raman_active": false, "kinetic_energy": "O 91%", "motion": "stretches Sb–O"}, {"frequency_cm-1": 660, "symmetry": "B1u (∥ c)", "relative_intensity": 0, "raman_active": false, "kinetic_energy": "O 94%"}, {"frequency_cm-1": 687, "symmetry": "Ag", "relative_intensity": null, "raman_active": true, "kinetic_energy": "O 98%", "motion": "stretches Ta–O"}, {"frequency_cm-1": 747, "symmetry": "Ag", "relative_intensity": null, "raman_active": true, "kinetic_energy": "O 100%", "motion": "stretches Sb–O"}, {"frequency_cm-1": 838, "symmetry": "Ag", "relative_intensity": null, "raman_active": true, "kinetic_energy": "O 100%", "motion": "stretches Ta–O"}]}, "ground_state": {"method": "r²SCAN", "program": "dft", "energy_above_hull_meV_per_atom": 43, "magnetic_order": "none"}, "notes_on_the_results": {"notes": ["The Born charges, as means over directions and each element's atoms, are 3.78 for Ga, 6.65 for Ta, 4.79 for Sb and −2.37 for O. A line's dipole needn't follow from the mean Born charges, since their principal values run from 5.05 to 7.72 for Ta, from 3.48 to 6.21 for Sb and from −4.33 to −1.30 for O."]}, "run_times": {"this_property": ["r²SCAN DFPT Γ-point phonons, permittivity and Born charges with their ground state (12 atoms, 108 k-points, further k-points of its own for the field's response): 22 s on 16 vCPUs (Intel Xeon)."]}}